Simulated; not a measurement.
{"formula": "Zr6Pb2O", "space_group": "P4/mnc", "property": "surface energy and work function", "of": {"face": "(0 0 1)", "terminations": ["Zr4O, with Zr2Pb2 at 2.43 Å beneath it as cut", "Zr2Pb2, with Zr4O at 2.43 Å beneath it as cut"]}, "method": {"name": "r²SCAN on a slab", "program": "dft", "known_error": "In our r²SCAN tests, work functions were 0.2 eV too low on average and up to 0.7 (37 faces of 16 crystals), and five elements' mean surface energies within 21% of measurement; compounds' are untested."}, "notes": ["The surface stress is rough: in our test on one face of a metal, it went from 0.8 to 1.9 N/m with the mesh and the thickness.", "The cut breaks 21.1 Zr–Pb (3.10 to 3.45 Å), 21.1 Zr–Zr (3.24 to 3.31 Å) and 2.6 Zr–O (2.43 Å) bonds per nm², for the two new faces together.", "The slab's two sides differ, so its energy and stress are their means, and any pair of numbers is in the order of the terminations.", "The slab is bare and stoichiometric. A learned potential (PET-OMat) chose its cut and starting positions, from which r²SCAN relaxed it, with its middle held. A reconstruction may have been missed, and no other thickness was tried.", "The values leave out spin–orbit coupling."], "values": {"mean_surface_energy_J_per_m2": 1.35, "work_function_eV": [3.82, 3.66], "mean_tensile_surface_stress_averaged_over_directions_N_per_m": 0.8, "outer_atoms_move_out_from_slab_middle_A": [{"Zr": -0.14, "O": 0.21}, {"Zr": -0.16, "Pb": -0.03}]}, "structure": {"cell": {"a": 6.163, "c": 9.726}, "sites": [["Zr", "4e", 0, 0, 0.2497], ["Zr", "8h", 0.2261, 0.2869, 0], ["Pb", "4d", 0, 0.5, 0.25], ["O", "2a", 0, 0, 0]], "relaxed_in": "r²SCAN", "starting_structure": "a calculated one from the Alexandria database", "slab": {"atoms": 36, "thickness_A": 19.5, "surface_cell": {"a": 6.16, "b": 6.16, "gamma": 90.0}}}, "ground_state": {"method": "r²SCAN", "program": "dft", "energy_above_hull_meV_per_atom": 124, "magnetic_order": "none"}, "run_times": {"this_property": ["The learned potential PET-OMat, first guess at the structure, which DFT may not use (18 atoms): 12 s on 4 vCPUs (Intel Xeon).", "The learned potential PET-OMat, screening and relaxations of candidate slabs, 3 runs (at most 112 atoms): from 36 s (1 face) to 5.3 min (12 faces) on 16 vCPUs (AMD EPYC), summing to 7.1 min.", "r²SCAN relaxation in a fixed cell, 3 runs (36 atoms, 24 k-points, cell with vacuum): from 65 s (6 steps) to 5.5 min (16 steps) on 16 vCPUs, summing to 8.3 min.", "r²SCAN relaxation in a fixed cell (36 atoms, 36 k-points, cell with vacuum, 5 steps): 3.4 min on 4 vCPUs (Intel Xeon Platinum 8259CL).", "r²SCAN single point (36 atoms, 45 k-points, cell with vacuum): 75 s on 16 vCPUs (AMD EPYC).", "r²SCAN single point, 4 runs: from 37 s (18 atoms, 567 k-points) to 8.0 min (18 atoms, 585 k-points) on 4 vCPUs, summing to 16 min.", "r²SCAN single point, 2 runs (36 atoms, cell with vacuum): 4 s (45 k-points) and 5 s (54 k-points) on one H100 GPU.", "Together these used 5.8 vCPU-hours and 9 s of an H100.", "These runs were for 4 cuts of its faces together."]}}